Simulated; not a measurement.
{"formula": "C15H7FO2", "space_group": "P-1", "property": "refractive index and optical absorption", "method": {"name": "r²SCAN+rVV10 by independent particles, moved to HSE06's gap, without excitons, local fields, phonons or spin–orbit coupling", "program": "dft", "known_error": "In our tests on three crystals of molecules or rare-gas atoms the refractive index was 6 to 9% too high, partly because their relaxed cells are denser than the measured ones."}, "notes": ["Local fields, which are strong in a molecule or a molecular ion, would lower the index most along its bonds, and can halve the birefringence, though they hardly changed a carbonate's.", "The onsets rest on HSE06's gap, which is too narrow in such crystals, and leave out excitons, which lower a real edge and so take back much of that error, or reverse it. In our two tests, that gap lay 0.3 and 0.4 eV above the measured edge of absorption.", "Coordinates of k are in the reciprocal axes of the conventional cell.", "The remaining notes are on the crystal's structure and ground state.", "In a crystal of molecules, the gap in r²SCAN+rVV10 was typically 35 to 45% narrower than by G₀W₀ in our tests."], "structure": {"cell": {"a": 6.992, "b": 9.074, "c": 9.312, "alpha": 67.53, "beta": 88.64, "gamma": 67}, "sites": [["C", "2i", 0.1376, 0.131, 0.2721], ["C", "2i", 0.1534, 0.2385, 0.1209], ["C", "2i", 0.1697, 0.9586, 0.3114], ["C", "2i", 0.2001, 0.1687, 0.009], ["C", "2i", 0.2175, 0.8866, 0.2], ["C", "2i", 0.2252, 0.3904, 0.7398], ["C", "2i", 0.2301, 0.9949, 0.0532], ["C", "2i", 0.2329, 0.2304, 0.8435], ["C", "2i", 0.2644, 0.4117, 0.5869], ["C", "2i", 0.2812, 0.0907, 0.7943], ["C", "2i", 0.2819, 0.9383, 0.9282], ["C", "2i", 0.3048, 0.6548, 0.1132], ["C", "2i", 0.3101, 0.2758, 0.5383], ["C", "2i", 0.319, 0.1135, 0.6422], ["C", "2i", 0.3205, 0.7699, 0.9586], ["H", "2i", 0.1009, 0.1809, 0.3626], ["H", "2i", 0.1353, 0.3701, 0.0973], ["H", "2i", 0.1907, 0.4972, 0.7764], ["H", "2i", 0.2587, 0.536, 0.5039], ["H", "2i", 0.3388, 0.2988, 0.4183], ["H", "2i", 0.3555, 0.0067, 0.6052], ["H", "2i", 0.3678, 0.7097, 0.8758], ["O", "2i", 0.2509, 0.7195, 0.2304], ["O", "2i", 0.3342, 0.5031, 0.1523], ["F", "2i", 0.1592, 0.8583, 0.4585]], "relaxed_in": "r²SCAN+rVV10", "starting_structure": "a measured one from the Crystallography Open Database"}, "values": {"refractive_index_at_long_wavelengths": 1.98, "electronic_permittivity": 3.93, "refractive_index_at_589_nm": 2.13, "refractive_index_at_589_nm_by_polarisation": {"at 21° from a": 1.56, "at 16° from c": 2.26, "at 33° from b": 2.46}, "birefringence_at_long_wavelengths": 0.723, "birefringence_at_589_nm": 0.906, "abbe_number": 7.0, "onset_of_direct_absorption_at_1_per_μm_eV": 2.83, "onset_above_band_gap_eV": 0.05, "onset_of_direct_absorption_at_10_per_μm_eV": 3.29, "direct_absorption_at_589_nm_per_μm": 0, "efficiency_of_an_ideal_solar_cell_0.5_μm_thick_by_direct_absorption_percent": 6.4}, "ground_state": {"method": "r²SCAN+rVV10", "program": "dft", "energy_above_hull_meV_per_atom": 262, "magnetic_order": "none"}, "notes_on_the_results": {"notes": ["Every transition is moved up by 0.64 eV, which makes the least direct gap 2.82 eV, as in HSE06. The band gap in HSE06 is 2.77 eV, and without phonons nothing is absorbed between the two.", "The transition across r²SCAN+rVV10's least direct gap, at the zone-boundary point k = (0.5, 0.5, 0), is forbidden or nearly so: its Kane energy 2|p|²/m is under 0.01 eV. The first transition at that point whose mean Kane energy is 1 eV or more lies 0.98 eV higher.", "Some polarisation reaches 1 per μm at 2.82 eV, and each has done so by 3.02 eV. But they don't all reach it at once until 3.18 eV.", "Up to 10 eV, the mean ε₂, smoothed by 0.1 eV, has 5 peaks, of which the lowest in energy and the most prominent are 6.3 at 3.8 eV, 4.1 at 4.5 eV, 4.2 at 5.3 eV and 2.5 at 7.1 eV.", "Sunlight (AM1.5G) offers 3.3 mA/cm² above the band gap of 2.77 eV, of which a film 500 nm thick on a mirror, with no reflection at its front, absorbs 2.8 by direct transitions. With only the radiative loss of a perfect absorber with that gap, a film's efficiency would be 6.4%.", "The remaining notes are on the crystal's structure and ground state.", "Its volume ends 6% smaller than in the measured structure from which it began. The calculation leaves out thermal and zero-point expansion."]}, "run_times": {"this_property": ["HSE06 single point with band energies (50 atoms, 24 k-points, bands at 5 k-points): 24 s on 32 vCPUs (AMD EPYC).", "r²SCAN+rVV10 single point with independent-particle optics (50 atoms, 36 k-points, 207 bands, k·p interpolation between the k-points): 25 s on 16 vCPUs (AMD EPYC).", "r²SCAN+rVV10 single point with independent-particle optics (50 atoms, 36 k-points, 1 k-point for the optics, 65 empty bands): 24 s on 16 vCPUs (AMD EPYC).", "Together these used 26 vCPU-minutes."]}}